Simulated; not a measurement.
{"subject": "A step of wet etching: the Si–O bond of Si(CH₃)₂–O in the ring Si(CH₃)₂O(SiH₂O), attacked in water by H₃O⁺ (hydrolysis), with 3 further water molecules", "context": "The cluster is a free molecule that stands for one site of a low-k organosilicate, with no lattice to hold it. The etchant is met in acid baths. Clusters and etchants are crossed systematically, so this needn't be a workable etch, and one step's rate isn't a film's etch rate.", "cluster_smiles": "C[Si:1]1(C)O[SiH2][O:2]1", "etchant_smiles": "[OH3+:3]", "numbered_atoms": "1 is the centre, 2 leaves it, and 3 or an atom like it attacks. Protons on N, O, S and halogens are free to move, so the names are of the starting forms.", "total_charge": 1, "method": {"search": "A learned potential (OrbMol-v2), with a correction for the solvent that we fitted to DFT, searched at random for the complexes, intermediates and saddles, with protons passing directly or by way of the other molecules. It kept only paths on which the named etchant breaks the named bond, though a water may bind the centre too, and which leave the cluster's other bonds whole. So an attack by another of the molecules, on another bond or on a capping group may be faster. Most of that search ran on a quicker network that we taught to copy the potential, which then refined the lowest. All structures are closed shells, so no path by way of radicals, or of the solid's own electrons and holes, was searched.", "structures_and_vibrations": "B3LYP-D4 in PySCF, in a C-PCM continuum of water with SMD's radii (but at least 2 Å for metals), then converged the lowest candidates, followed each saddle downhill to both its ends by relaxations in short steps, and gave the vibrations, by differences of its forces. Its basis is def2-SVP on H to F, and def2-TZVP on heavier atoms without the main groups' f functions, with diffuse functions on N, chalcogens and halogens. Every structure, vibration and energy here is from DFT or beyond. ", "energies": "Final energies are single points by PySCF, in the def2-TZVPD basis with density fitting, in SMD's continuum of water at 25 °C, with SMD18's radii for Br and I and at least 2 Å for each metal. Elements past Kr have def2's scalar-relativistic core potentials, and there is no other relativity, no spin–orbit coupling and no counterpoise correction. The second continuum is C-PCM, with 1.2 times the van der Waals radii (1.32 Å for H, and at least 2.4 Å for metals) and no surface tensions. The values in a vacuum are on the same structures. There most ions with two or more negative charges don't bind their last electrons, which only the basis holds in. CCSD(T) is a composite estimate of its basis limit in a vacuum, with ωB97M-V's solvation energy added: Hartree–Fock in quadruple zeta, MP2's correlation extrapolated from triple and quadruple zeta (both by PySCF), and Psi4's DLPNO-CCSD(T) less its local MP2 in triple zeta, with its normal cut-offs, but for a tight one on pairs and looser ones on triples. The bases are jun-cc-pV(n+d)Z for H, B to F and Al to Cl, cc-pwCVnZ for the d block, and aug-cc-pwCVnZ less its highest diffuse shell for the heavier p block, with core potentials from Cu on. The d block's outer cores and the heavier p block's d shells are correlated, and other cores are frozen. On 14 small reactions of ours, the local approximation was 0.014 eV (0.6% of their mean size) from canonical CCSD(T) on average, and at most 0.04 eV (3%), and bound every complex a little too weakly.", "charges_and_bond_orders": "Charges, Wiberg's bond orders (both in intrinsic atomic orbitals) and frontier levels are ωB97M-V's in SMD. Atoms are numbered by their lines in that point's own structure, and angles are in degrees.", "free_energies": "A free energy adds to each method's energy the zero-point and thermal terms of a rigid rotor and harmonic oscillator, with Grimme's free-rotor entropy for soft modes, at 1 mol/L. Each state is the lowest arrangement that was found for it, with no symmetry number or entropy of conformers, so values are for one bond. Changes of conformer and of hydrogen bonds, the moves of protons away from an intermediate's centre or within the reactants' and products' complexes, and a metal's uptake of water are all taken to be fast.", "barriers_and_rates": "The barrier is the largest rise in free energy along the path, from the separate reactants, their complex, or any intermediate that is reached before that rise's top. B3LYP-D4, with estimated thermal terms, judges which minima off the path are so reached. But where such a minimum seemed deep enough to raise the barrier, and its way in lay within about 30 kJ/mol of that top, ωB97M-V at 25 °C settles it for all methods. Every method's barrier is along the path that is lowest by ωB97M-V, which needn't be its own lowest. Rates are Eyring's, with no tunnelling or recrossing. The continuum is that of pure water at 25 °C at every temperature, which is a rough stand-in for a hot or concentrated bath, and its own entropy is counted in the energy. Bringing molecules together costs a gas's entropy here, so a barrier from the separate reactants probably grows too fast with temperature, by roughly 15 kJ/mol in 100 K, and these rates give no reliable activation energy."}, "known_errors": "These calculations missed their check against measurements, in every method. On 31 measured rates of molecules in water, ωB97M-V's barriers are 13 kJ/mol (17%) off on average, which is over a hundredfold in rate. It orders 49 of 53 clearly different pairs of molecules' rates rightly, but its differences are about as far off as the measured ones are large. Against 19 etch rates of Si, Ge and their compounds, each taken as one site's barrier, it's 27 kJ/mol (30%) off, and orders only 16 of 21 clear pairs rightly, so it doesn't predict selectivities. Its 22 activation energies are 30 kJ/mol (51%) too low on average. No molecule tested an oxidation, fluoride's attack on Si, or any bond of Si or Ge but Si–O, and nothing tested HfO₂, ZrO₂, a low-k film or any III–V compound but AlN. For Si–O bonds, ωB97M-V's barriers are 13 kJ/mol (19%) too high on average for four methylsiloxanes with H₃O⁺ and OH⁻, but 30 (30%) too low against six etch rates of silica. H₃O⁺ has to stay beside the bond, and one of its own few waters attacks, so its barrier is probably higher than in a bath. Water's own path also runs in such a bath, so a barrier above water's doesn't mean that this etchant slows the step. In our own tests, three new searches in place of the one, with an earlier and less thorough way of following them up, moved 102 barriers by 4 kJ/mol (6%) on average, 13 of them by over 10, and by at most 26. Converging and vibrating the structures again in a triple-zeta basis on every atom moved 21 smaller cases' barriers by 1.2 kJ/mol (1.4%) on average, and by at most 4. The forces leave out the grid's response. Adding it, on a finer grid, moved 34 structures' free energies by 0.3 kJ/mol on average (0.4% of a typical barrier), and by at most 3.", "separate_reactants": {"about": "The zero of every level is the cluster alone at 1 mol/L, and the etchant together with its waters at 1 mol/L, each in the continuum.", "cluster": {"centre": "Si2", "centre's_charge": 1.71, "centre's_neighbours": [{"atoms": "Si2–O6", "group": "O(Si), which leaves", "length_ang": 1.71, "bond_order": 0.67, "charge": -1.05, "hydrogen_bonds_accepted": 0}, {"atoms": "Si2–C1", "group": "CH₃", "length_ang": 1.841, "bond_order": 0.84, "charge": -0.92, "angle_from_the_leaving_atom": 113}, {"atoms": "Si2–C3", "group": "CH₃", "length_ang": 1.841, "bond_order": 0.84, "charge": -0.92, "angle_from_the_leaving_atom": 113}, {"atoms": "Si2–O4", "group": "O(Si)", "length_ang": 1.71, "bond_order": 0.67, "charge": -1.05, "hydrogen_bonds_accepted": 0, "angle_from_the_leaving_atom": 87}], "highest_filled_eV": -10.425, "lowest_empty_eV": 1.013}, "etchant_with_its_waters": {"molecules": "H₃O⁺ + 3 H₂O", "highest_filled_eV": -12.24, "imaginary_modes_counted_as_real_per_cm": ["30i"]}}, "mechanism": "associative: the centre takes a new group, and the bond breaks afterwards", "lowest_path_found": [{"point": "the reactants' complex", "molecules": "Si₂C₂H₈O₂ + H₃O⁺ + 3 H₂O", "energy_without_thermal_terms_by_ωB97M-V_kJ_per_mol": -29.8, "centre": "Si2", "centre's_charge": 1.7, "centre's_neighbours": [{"atoms": "Si2–O6", "group": "O(Si), which leaves", "length_ang": 1.73, "bond_order": 0.63, "charge": -1.0, "hydrogen_bonds_accepted": 2}, {"atoms": "Si2–C1", "group": "CH₃", "length_ang": 1.838, "bond_order": 0.85, "charge": -0.92, "angle_from_the_leaving_atom": 112}, {"atoms": "Si2–C3", "group": "CH₃", "length_ang": 1.838, "bond_order": 0.85, "charge": -0.92, "angle_from_the_leaving_atom": 112}, {"atoms": "Si2–O4", "group": "O(Si)", "length_ang": 1.702, "bond_order": 0.68, "charge": -1.03, "hydrogen_bonds_accepted": 0, "angle_from_the_leaving_atom": 87}]}, {"point": "saddle 1", "what": "Between the two ends of its descents, Si2–O9 forms.", "unstable_mode_per_cm": "44i", "that_mode_mostly_changes": ["Si2–O9"], "free_energy_at_25_C_kJ_per_mol": {"ωB97M-V": 47.4, "PBE0-D3(BJ)": 49.6, "r²SCAN-D4": 48.1, "LC-ωPBE-D3(BJ)": 52.5, "CCSD(T)": 50.7, "ωB97M-V in C-PCM": 48.3}, "energy_without_thermal_terms_by_ωB97M-V_kJ_per_mol": -15.2, "centre": "Si2", "centre's_charge": 1.69, "centre's_neighbours": [{"atoms": "Si2–O6", "group": "O(Si), which leaves", "length_ang": 1.732, "bond_order": 0.64, "charge": -0.97, "hydrogen_bonds_accepted": 1}, {"atoms": "Si2–C1", "group": "CH₃", "length_ang": 1.843, "bond_order": 0.85, "charge": -0.91, "angle_from_the_leaving_atom": 116}, {"atoms": "Si2–C3", "group": "CH₃", "length_ang": 1.843, "bond_order": 0.85, "charge": -0.91, "angle_from_the_leaving_atom": 116}, {"atoms": "Si2–O4", "group": "O(Si)", "length_ang": 1.733, "bond_order": 0.63, "charge": -1.05, "hydrogen_bonds_accepted": 0, "angle_from_the_leaving_atom": 85}, {"atoms": "Si2–O9", "group": "OH₂", "length_ang": 2.785, "bond_order": 0.08, "charge": -0.79, "hydrogen_bonds_accepted": 0, "angle_from_the_leaving_atom": 79}], "other_imaginary_modes_counted_as_real_per_cm": ["10i"]}, {"point": "intermediate 1", "what": "an adduct", "molecules": "Si₂C₂H₁₀O₃ + H₃O⁺ + 2 H₂O", "free_energy_at_25_C_kJ_per_mol": {"ωB97M-V": 46.4, "PBE0-D3(BJ)": 47.5, "r²SCAN-D4": 46.9, "LC-ωPBE-D3(BJ)": 49.6, "CCSD(T)": 50.6, "ωB97M-V in C-PCM": 51.9}, "energy_without_thermal_terms_by_ωB97M-V_kJ_per_mol": -18.8, "centre": "Si2", "centre's_charge": 1.66, "centre's_neighbours": [{"atoms": "Si2–O6", "group": "O(Si), which leaves", "length_ang": 1.742, "bond_order": 0.63, "charge": -0.97, "hydrogen_bonds_accepted": 1}, {"atoms": "Si2–C1", "group": "CH₃", "length_ang": 1.854, "bond_order": 0.84, "charge": -0.9, "angle_from_the_leaving_atom": 119}, {"atoms": "Si2–C3", "group": "CH₃", "length_ang": 1.855, "bond_order": 0.84, "charge": -0.9, "angle_from_the_leaving_atom": 117}, {"atoms": "Si2–O4", "group": "O(Si)", "length_ang": 1.778, "bond_order": 0.57, "charge": -1.06, "hydrogen_bonds_accepted": 0, "angle_from_the_leaving_atom": 83}, {"atoms": "Si2–O8", "group": "OH₂", "length_ang": 2.278, "bond_order": 0.21, "charge": -0.73, "hydrogen_bonds_accepted": 0, "angle_from_the_leaving_atom": 80}]}, {"point": "saddle 2", "what": "Between the two ends of its descents, Si2–O6 breaks and H22 moves from O8 to O6.", "unstable_mode_per_cm": "485i", "that_mode_mostly_changes": ["O6–H22", "O8–H22"], "free_energy_at_25_C_kJ_per_mol": {"ωB97M-V": 47.8, "PBE0-D3(BJ)": 46.6, "r²SCAN-D4": 43.5, "LC-ωPBE-D3(BJ)": 48.3, "CCSD(T)": 53.5, "ωB97M-V in C-PCM": 51.3}, "energy_without_thermal_terms_by_ωB97M-V_kJ_per_mol": -12.6, "centre": "Si2", "centre's_charge": 1.66, "centre's_neighbours": [{"atoms": "Si2–O6", "group": "O(Si), which leaves", "length_ang": 2.011, "bond_order": 0.36, "charge": -0.93, "hydrogen_bonds_accepted": 2}, {"atoms": "Si2–C1", "group": "CH₃", "length_ang": 1.849, "bond_order": 0.85, "charge": -0.9, "angle_from_the_leaving_atom": 95}, {"atoms": "Si2–C3", "group": "CH₃", "length_ang": 1.852, "bond_order": 0.84, "charge": -0.9, "angle_from_the_leaving_atom": 95}, {"atoms": "Si2–O4", "group": "O(Si)", "length_ang": 1.695, "bond_order": 0.7, "charge": -1.02, "hydrogen_bonds_accepted": 0, "angle_from_the_leaving_atom": 79}, {"atoms": "Si2–O9", "group": "OH₂", "length_ang": 1.989, "bond_order": 0.35, "charge": -0.67, "hydrogen_bonds_accepted": 0, "angle_from_the_leaving_atom": 163}], "other_changing_bonds": [{"atoms": "O6–H22", "length_ang": 1.234, "bond_order": 0.39}, {"atoms": "O8–H22", "length_ang": 1.18, "bond_order": 0.44}]}, {"point": "the products' complex", "molecules": "Si₂C₂H₁₀O₃ + H₃O⁺ + 2 H₂O", "energy_without_thermal_terms_by_ωB97M-V_kJ_per_mol": -124.4, "centre": "Si2", "centre's_charge": 1.73, "centre's_neighbours": [{"atoms": "Si2–O6", "group": "OH(Si), which leaves", "length_ang": 3.95, "bond_order": 0, "charge": -0.89, "hydrogen_bonds_accepted": 1}, {"atoms": "Si2–C1", "group": "CH₃", "length_ang": 1.848, "bond_order": 0.83, "charge": -0.93}, {"atoms": "Si2–C3", "group": "CH₃", "length_ang": 1.847, "bond_order": 0.84, "charge": -0.92}, {"atoms": "Si2–O4", "group": "O(Si)", "length_ang": 1.652, "bond_order": 0.72, "charge": -1.01, "hydrogen_bonds_accepted": 0}, {"atoms": "Si2–O8", "group": "OH", "length_ang": 1.685, "bond_order": 0.69, "charge": -0.85, "hydrogen_bonds_accepted": 1}]}], "barrier": {"range_over_the_methods_kJ_per_mol": 5.7, "that_range_as_percent_of_ωB97M-V's_barrier": 12, "by_ωB97M-V_it_runs": "from the separate reactants to saddle 2", "its_parts_by_ωB97M-V_kJ_per_mol": {"energy_in_a_vacuum": -38.8, "the_continuum": 26.2, "zero_point_energy": 4.6, "thermal_enthalpy": -2.9, "minus_T_times_entropy": 58.8}, "the_same_rise_by_the_structures'_B3LYP-D4_kJ_per_mol": 47.7}, "rates": [{"celsius": 25, "barrier_by_ωB97M-V_kJ_per_mol": 47.8, "log10_of_the_rate_per_second_with_1_mol_per_L_of_etchant": {"ωB97M-V": 4.4, "PBE0-D3(BJ)": 4.1, "r²SCAN-D4": 4.4, "LC-ωPBE-D3(BJ)": 3.6, "CCSD(T)": 3.4, "ωB97M-V in C-PCM": 3.7}, "log10_of_the_dilute_rate_constant_from_the_separate_reactants_by_ωB97M-V_L_per_mol_s": 4.4}, {"celsius": 80, "log10_of_the_rate_per_second_with_1_mol_per_L_of_etchant": {"ωB97M-V": 4.2, "PBE0-D3(BJ)": 4.1, "r²SCAN-D4": 4.3, "LC-ωPBE-D3(BJ)": 3.7, "CCSD(T)": 3.4, "ωB97M-V in C-PCM": 3.7}}, {"celsius": 160, "barrier_by_ωB97M-V_kJ_per_mol": 73.6, "log10_of_the_rate_per_second_with_1_mol_per_L_of_etchant": {"ωB97M-V": 4.1, "PBE0-D3(BJ)": 4.1, "r²SCAN-D4": 4.3, "LC-ωPBE-D3(BJ)": 3.7, "CCSD(T)": 3.4, "ωB97M-V in C-PCM": 3.7}}], "another_path": {"mechanism": "direct: no adduct of the new group was found to lie on the path", "points": ["the reactants' complex", {"point": "saddle 3", "what": "Between the two ends of its descents, Si2–O9 forms, Si2–O6 breaks, H22 moves from O8 to O6 and H25 moves from O9 to O10.", "unstable_mode_per_cm": "59i", "that_mode_mostly_changes": ["Si2–O9"], "free_energy_at_25_C_kJ_per_mol": {"ωB97M-V": 55.5, "PBE0-D3(BJ)": 55.1, "r²SCAN-D4": 55.4, "LC-ωPBE-D3(BJ)": 56.7, "CCSD(T)": 58.1, "ωB97M-V in C-PCM": 57.8}, "energy_without_thermal_terms_by_ωB97M-V_kJ_per_mol": 1.0, "centre": "Si2", "centre's_charge": 1.69, "centre's_neighbours": [{"atoms": "Si2–O6", "group": "O(Si), which leaves", "length_ang": 1.754, "bond_order": 0.59, "charge": -0.98, "hydrogen_bonds_accepted": 1}, {"atoms": "Si2–C1", "group": "CH₃", "length_ang": 1.84, "bond_order": 0.85, "charge": -0.91, "angle_from_the_leaving_atom": 107}, {"atoms": "Si2–C3", "group": "CH₃", "length_ang": 1.839, "bond_order": 0.85, "charge": -0.91, "angle_from_the_leaving_atom": 108}, {"atoms": "Si2–O4", "group": "O(Si)", "length_ang": 1.71, "bond_order": 0.67, "charge": -1.0, "hydrogen_bonds_accepted": 1, "angle_from_the_leaving_atom": 85}, {"atoms": "Si2–O9", "group": "OH₂", "length_ang": 2.913, "bond_order": 0.07, "charge": -0.8, "hydrogen_bonds_accepted": 0, "angle_from_the_leaving_atom": 161}], "other_changing_bonds": [{"atoms": "O6–H22", "length_ang": 1.484, "bond_order": 0.2}, {"atoms": "O8–H22", "length_ang": 1.038, "bond_order": 0.62}], "other_imaginary_modes_counted_as_real_per_cm": ["8i"]}, "the products' complex"], "barrier_at_25_C_kJ_per_mol": {"ωB97M-V": 55.5, "PBE0-D3(BJ)": 55.1, "r²SCAN-D4": 55.4, "LC-ωPBE-D3(BJ)": 56.7, "CCSD(T)": 58.1, "ωB97M-V in C-PCM": 57.8}}, "net_reaction": {"about": "That bond's reaction with the neutral reagent, between separate molecules in the continuum with no explicit water, each at 1 mol/L but for water, which is pure. Against eight measured equilibria, ωB97M-V's net reactions are 28 kJ/mol (109%) too favourable for the four in which HF replaces a borate's OH, and 6 (47%) off on average for the rest.", "smiles": "C[Si]1(C)O[SiH2]O1 + O >> C[Si](C)(O)O[SiH2]O", "free_energy_at_25_C_kJ_per_mol": {"ωB97M-V": -78.6, "PBE0-D3(BJ)": -77.4, "r²SCAN-D4": -82.1, "LC-ωPBE-D3(BJ)": -77.0, "CCSD(T)": -79.1, "ωB97M-V in C-PCM": -83.6}, "energy_without_thermal_terms_by_ωB97M-V_kJ_per_mol": -103.8}, "other_saddles_or_held_points": {"about": "These are the structures' own B3LYP-D4 energies, with no thermal terms, above the reactants' complex. None is on the paths above.", "list": [{"between": ["intermediate 1", "an adduct"], "is_a_saddle": true, "energy_kJ_per_mol": 28.2, "changing_bonds_ang": ["O–H 1.16", "O–H 1.25"]}, {"between": ["the products' complex", "an adduct"], "is_a_saddle": true, "energy_kJ_per_mol": 37.4, "changing_bonds_ang": ["Si–O 2.14"]}]}, "starts_in_the_search": 9712, "series": ["Si(CH₃)₂ in a ring of O and SiH₂, in which what changes is the ring's size", "Si(CH₃)₂–O in the ring Si(CH₃)₂O(SiH₂O) with each etchant"], "structures_ang": {"the separate cluster": ["C 1.125 1.168 1.048", "Si 0.122 0.085 -0.052", "C 0.651 0.072 -1.816", "O -1.561 0.318 0.138", "Si -1.759 -1.229 0.760", "O -0.108 -1.485 0.586", "H 0.759 1.131 2.085", "H 1.082 2.212 0.694", "H 2.181 0.851 1.033", "H 0.601 1.091 -2.234", "H 1.694 -0.275 -1.897", "H 0.010 -0.589 -2.418", "H -2.584 -2.106 -0.092", "H -2.213 -1.246 2.164"], "the reactants' complex": ["C 2.166 0.417 0.596", "Si 0.957 -0.957 0.749", "C -0.242 -0.820 2.135", "O 1.657 -2.502 0.609", "Si 0.891 -2.818 -0.847", "O 0.169 -1.288 -0.755", "O 0.278 0.865 -2.522", "O -0.864 2.968 0.984", "O -1.686 1.835 -1.194", "O -2.520 -0.541 -0.721", "H 2.841 0.260 -0.260", "H 1.632 1.371 0.455", "H 2.770 0.500 1.515", "H -0.821 0.113 2.042", "H 0.293 -0.792 3.099", "H -0.941 -1.671 2.142", "H -0.088 -3.917 -0.778", "H 1.812 -2.947 -1.989", "H -0.862 1.565 -1.747", "H 0.356 0.037 -1.996", "H 1.135 1.311 -2.433", "H 0.103 3.059 0.992", "H -1.066 2.421 1.761", "H -1.353 2.271 -0.333", "H -2.114 0.934 -0.942", "H -2.871 -0.709 0.168", "H -1.630 -0.962 -0.734"], "saddle 1": ["C -2.384 -0.795 0.928", "Si -0.591 -0.905 1.341", "C 0.093 0.168 2.675", "O -0.262 -2.548 1.781", "Si 0.754 -2.806 0.494", "O 0.472 -1.210 0.007", "O -0.987 0.993 -2.811", "O 1.318 0.141 -1.967", "O -0.638 1.560 0.044", "O 2.151 2.194 -0.609", "H -2.956 -1.275 1.740", "H -2.596 -1.343 -0.004", "H -2.730 0.241 0.821", "H -0.216 1.216 2.575", "H 1.194 0.117 2.679", "H -0.266 -0.214 3.645", "H 2.161 -3.048 0.861", "H 0.263 -3.793 -0.487", "H -1.024 1.701 -3.475", "H 0.988 -0.432 -1.175", "H -1.590 0.303 -3.134", "H 1.736 0.956 -1.530", "H 0.468 0.466 -2.417", "H -0.921 1.422 -0.879", "H 0.277 1.883 -0.041", "H 2.412 3.006 -1.073", "H 2.875 2.003 0.010"], "intermediate 1": ["C 1.558 -0.877 2.694", "Si 0.233 -0.232 1.570", "C -1.359 -1.159 1.356", "O -0.276 1.245 2.419", "Si 0.169 2.243 1.189", "O 0.679 0.891 0.315", "O -0.340 -1.797 -2.335", "O 1.115 -1.672 0.042", "O 0.475 0.677 -2.211", "O -1.348 2.407 -2.755", "H 2.500 -0.333 2.512", "H 1.262 -0.692 3.739", "H 1.751 -1.952 2.568", "H -2.059 -0.893 2.163", "H -1.205 -2.248 1.363", "H -1.827 -0.887 0.396", "H -0.938 2.950 0.512", "H 1.277 3.167 1.502", "H -0.025 -2.366 -3.056", "H -0.247 1.361 -2.461", "H -1.297 -1.950 -2.274", "H 1.222 -2.565 0.405", "H 0.582 -1.793 -0.777", "H 0.116 -0.251 -2.378", "H 0.607 0.748 -1.191", "H -1.049 3.098 -3.369", "H -1.574 2.880 -1.937"], "saddle 2": ["C 0.539 -0.406 2.006", "Si -0.863 -0.863 0.890", "C -2.261 0.326 0.643", "O -0.886 -2.340 0.058", "Si -0.151 -1.922 -1.372", "O 0.095 -0.374 -0.809", "O 2.841 0.383 -0.541", "O -0.170 1.705 -2.006", "O -1.760 -1.889 2.339", "O 2.191 2.732 -1.742", "H 0.215 -0.324 3.054", "H 1.336 -1.164 1.949", "H 0.964 0.559 1.691", "H -2.972 -0.071 -0.100", "H -1.881 1.288 0.268", "H -2.809 0.508 1.580", "H -1.056 -1.986 -2.535", "H 1.100 -2.667 -1.606", "H 3.083 0.439 0.396", "H 2.674 2.830 -2.578", "H 1.914 0.061 -0.540", "H -0.067 0.691 -1.412", "H 0.729 2.185 -1.946", "H -2.471 -2.495 2.062", "H -2.088 -1.408 3.119", "H -0.830 2.270 -1.569", "H 2.580 1.933 -1.300"], "the products' complex": ["C -1.199 -1.861 -0.926", "Si -0.460 -0.306 -1.595", "C -0.819 0.062 -3.369", "O -0.942 0.982 -0.679", "Si -1.590 1.520 0.722", "O -0.532 1.368 1.982", "O 0.322 -1.180 2.629", "O 1.204 -0.470 -1.387", "O 2.251 -0.500 0.986", "O 2.157 1.941 1.681", "H -0.881 -2.029 0.116", "H -0.889 -2.732 -1.525", "H -2.300 -1.804 -0.942", "H -0.493 -0.768 -4.015", "H -0.301 0.980 -3.693", "H -1.901 0.210 -3.516", "H -1.846 2.966 0.590", "H -2.821 0.750 1.010", "H 0.587 -1.361 3.546", "H -0.311 0.457 2.293", "H -0.258 -1.917 2.374", "H 1.179 1.958 1.806", "H 1.787 0.073 -1.941", "H 1.861 -0.537 0.046", "H 1.549 -0.877 1.608", "H 2.342 2.568 0.963", "H 2.305 0.508 1.233"], "saddle 3": ["C 0.950 0.376 1.340", "Si -0.490 0.128 0.222", "C -1.953 1.225 0.418", "O -0.839 -1.480 -0.244", "Si -0.268 -1.286 -1.809", "O 0.102 0.309 -1.419", "O 3.883 1.377 -0.646", "O 1.946 1.847 -2.187", "O -1.588 -1.062 2.643", "O -2.963 -2.813 0.915", "H 1.389 1.364 1.118", "H 0.667 0.352 2.400", "H 1.720 -0.389 1.153", "H -2.360 1.191 1.438", "H -2.744 0.943 -0.295", "H -1.645 2.261 0.199", "H -1.318 -1.412 -2.834", "H 0.923 -2.099 -2.110", "H 4.558 0.814 -1.063", "H -3.806 -2.469 0.582", "H 3.571 0.872 0.124", "H 1.161 1.235 -1.892", "H 2.757 1.661 -1.552", "H -0.875 -1.593 3.028", "H -2.174 -1.717 2.207", "H 1.673 2.775 -2.074", "H -2.277 -2.412 0.338"]}, "run_times": ["search by a learned potential (OrbMol-v2) plus a model of solvation (27 atoms): 548 s on 32 vCPUs (AMD EPYC).", "convergence of saddles, with the descents to their ends, by B3LYP-D4 in C-PCM water, in PySCF, 5 runs (27 atoms): 283 to 560 s each on 8 vCPUs (AMD EPYC).", "relaxation of the lowest candidates by B3LYP-D4 in C-PCM water, in PySCF, 5 runs (27 atoms): 38 to 718 s each on 8 vCPUs (AMD EPYC, Intel Xeon).", "vibrations by B3LYP-D4 in C-PCM water, in PySCF, 7 runs (17 to 27 atoms): 228 to 1,126 s each on 16 vCPUs (AMD EPYC, Intel Xeon).", "def2-TZVPD single points in PySCF, in four functionals in SMD water, and in ωB97M-V also in C-PCM and a vacuum, 13 runs (3 to 27 atoms): 18 to 1,093 s each on 4 vCPUs (AMD EPYC).", "search by a learned potential (OrbMol-v2) plus a model of solvation, 3 runs (13 to 17 atoms): 17 to 310 s each on 16 vCPUs (AMD EPYC, Intel Xeon).", "relaxation of the lowest candidates by B3LYP-D4 in C-PCM water, in PySCF, 4 runs (3 to 17 atoms): 17 to 349 s each on 4 vCPUs (AMD EPYC).", "vibrations by B3LYP-D4 in C-PCM water, in PySCF, 3 runs (3 to 14 atoms): 7 to 333 s each on 4 vCPUs (AMD EPYC, Intel Xeon).", "search by a learned potential (OrbMol-v2) plus a model of solvation (3 atoms): 10 s on 4 vCPUs (AMD EPYC)."]}